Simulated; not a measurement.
{"formula": "Be4Te3Se", "space_group": "P-4m2", "property": "point defect", "of": {"defect": "V on Be's site", "site": ["Be", "2g", 0, 0.5, 0.6103]}, "method": {"name": "r²SCAN supercell at one k-point, searched from several starting structures in PBEsol, corrected for its size, and set against HSE06's band edges", "program": "VASP 6.6.1, with our DFT code for the band edges and the permittivity, and pydefect 0.10.1 for the correction", "known_error": "Twenty-nine levels of Ti to Cu, nearly all in tetrahedral semiconductors, were 0.2 eV from measured ones on average, but both in gaps of over 3.5 eV were 0.8 too high; formation energies were 0.5 eV off for Schottky and Frenkel pairs, nearly all in halides, and a like calculation of neutral oxygen vacancies was 0.8 eV off."}, "notes": ["Where V has a partly filled d or f shell, its levels are less sure, since r²SCAN misplaces such a shell.", "The remaining notes are on the crystal's structure and ground state.", "The gap in r²SCAN is typically 20 to 30% too narrow, by our tests.", "With spin–orbit coupling a gap in r²SCAN is usually too narrow, so it needn't be nearer the real one than the gap without."], "caution": "Some of these results are doubtful; see the notes after them.", "structure": {"cell": {"a": 3.92, "c": 11.049}, "sites": [["Be", "2g", 0, 0.5, 0.13], ["Be", "2g", 0, 0.5, 0.6103], ["Te", "1a", 0, 0, 0], ["Te", "2f", 0.5, 0.5, 0.2595], ["Se", "1d", 0, 0, 0.5]], "relaxed_in": "r²SCAN", "starting_structure": "a calculated one, made by putting other elements into a structure from the Materials Project or the Crystallography Open Database and relaxing it with the learned potential PET-OMat"}, "values": {"host_band_gap_eV": 2.63, "stable_charges": [1, 0, -1], "transition_levels": [{"charges": "+1/0", "above_valence_band_eV": 0.67, "below_conduction_band_eV": 1.96}, {"charges": "0/-1", "above_valence_band_eV": 2.42, "below_conduction_band_eV": 0.21}], "formation_energy_with_fermi_level_at_valence_band_top_eV": {"+1": 0.51, "0": 1.18, "-1": 3.59, "-2": 6.76}, "formation_energy_with_fermi_level_in_mid_gap_eV": 1.18, "growth_for_these_energies": {"favours_the_defect": "most", "chemical_potentials_from_elements_at_0_K_eV": {"V": -0.48, "Be": -0.14}, "in_equilibrium_with": ["the phases into which the crystal would decompose, in its place", "solid BeTe from the Materials Project", "solid VTe from the Materials Project"]}, "unpaired_electrons": {"+1": 2, "0": 3, "-1": 4}, "capture_of_a_carrier": {"charge_before": 1, "captures": "electron", "zero_phonon_line_eV": 1.96, "relaxation_energy_eV": 0.26, "mean_phonon_energy_meV": 37, "huang_rhys_factor": 7.2, "classical_barrier_to_nonradiative_capture_eV": 2.72, "emission_peak_if_radiative_eV": 1.7, "emission_width_at_300_K_eV": 0.3}}, "ground_state": {"method": "r²SCAN", "program": "our DFT code", "energy_above_hull_meV_per_atom": 28, "magnetic_order": "none"}, "notes_on_the_results": {"notes": ["Charges from +3 to −3 were calculated, in a supercell of 64 atoms whose images lie 11.1 Å apart. There, at one mean-value k-point, away from Γ, VASP relaxed 43 defect structures with PBEsol, and then, with r²SCAN, the best at each charge that the defect held. A relaxation stops, often at its first step in the second functional, once it is predicted to gain under 4 meV more in the first or 8 meV in the second, and that gain is counted. One that runs out of steps may have up to 50 meV left. The size correction (after Kumagai and Oba) uses a static permittivity of 8.1 to 8.2 by axis. Of two sites it is on the one that is lowest at a charge of +3, by 0.19 eV in PBEsol. Its other charges were started only there, and on another site its levels may differ.", "Aligned by the mean electrostatic potential, HSE06's valence-band top lies 0.30 eV below r²SCAN's, and its conduction-band bottom 0.03 eV above r²SCAN's, whose gap is 2.30 eV with the supercell's settings. These values leave out spin–orbit coupling, which narrows the ground state's gap by 0.28 eV. Unless it is said below, a deep level stays put while those edges move, so its depth changes by that edge's shift.", "At a charge of +1, with two unpaired electrons and 86% of the atoms' spin on one V, it has 2 Se at 2.46 Å and 2 Te at 2.63 Å, where Be had 2 Se at 2.31 Å and 2 Te at 2.43 Å. At a charge of 0, with three unpaired electrons and 93% of the atoms' spin on one V, it has 2 Se at 2.49 Å and 2 Te at 2.69 Å, where Be had 2 Se at 2.31 Å and 2 Te at 2.43 Å, and lies 0.3 Å off the site. At a charge of −1, with four unpaired electrons and 91% of the atoms' spin on one V, it has 2 Se at 2.52 Å and 2 Te at 2.71 to 2.77 Å, where Be had 2 Se at 2.31 Å and 2 Te at 2.43 Å, and lies 0.4 Å off the site.", "These energies put the crystal 28 meV per atom above its competing phases of other formulas, which is within the functional's error, so it is taken as level with them, which narrows the chemical potentials' range or fixes them.", "At a charge of +1 the defect can capture an electron from the conduction-band bottom, which frees 1.96 eV. The atoms then move, by 3.1 amu^½ Å in mass-weighted distance, and give 0.26 eV to phonons, so the emission peaks at 1.70 eV. Of that relaxation, 0.05 eV is the correction for the cell's size, mostly for the ions' polarisation beyond it. The motion and its forces are only those within the cell. By the forces that set off that motion, the phonons' mean energy is 37 meV, and so the Huang–Rhys factor is 7.2. That makes the band 0.23 eV wide at half its height in the cold, and 0.30 eV at 300 K. The two states' parabolas cross 2.7 eV up, which is the classical barrier to capture without light. Any error in HSE06's gap passes into these energies. Stiff modes rule the phonons' mean energy, so the Huang–Rhys factor is a lower bound. This isn't the light of a transition within V's own d or f shells, which wasn't calculated. In our tests in GaN, this method's emission peaks were 0.15 to 0.9 eV too low.", "With the Fermi level at the valence-band top, the formation energy is 2.33 eV at a charge of +3 and 10.09 eV at −3. By these runs those charges are never stable, and in a larger cell the defect may not keep them.", "Only the nearest neighbours are listed, so longer bonds may be left out. HSE06 often makes so wide a gap too narrow, by a few tenths of an eV or, in the widest, by over 2 eV, so levels may lie further from one edge or both than is given, and one just inside the true gap may be missed. The edges' error also passes into the formation energies of charged states, and of those with a shallow or localised carrier."]}, "run_times": {"this_property": ["Our DFT code, r²SCAN single point (8 atoms, 50 k-points): 6 s on 4 vCPUs (AMD EPYC).", "Our DFT code, HSE06 single point with band energies (8 atoms, 50 k-points, bands at 3 k-points): 40 s on 16 vCPUs (AMD EPYC).", "Our DFT code, r²SCAN single point with band energies (8 atoms, 128 k-points, bands at 4 k-points): 10 s on 4 vCPUs (AMD EPYC).", "Our DFT code, r²SCAN DFPT Γ-point phonons, permittivity and Born charges with their ground state (8 atoms, 100 k-points, further k-points of its own for the field's response): 30 s on 16 vCPUs (AMD EPYC).", "pydefect, finite-size charge corrections, 46 runs: 2 to 4 s each on 4 vCPUs (AMD EPYC), summing to 2.0 min.", "Its runs, timed or not, include those on the perfect crystal, and any on an element, but not those behind its hull of competing phases."]}}